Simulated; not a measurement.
{"formula": "Ac4SiS3", "space_group": "I4/mmm", "property": "optical response and colour of a metal", "method": {"name": "r²SCAN+rVV10", "program": "dft", "known_error": "In our tests on 21 metals, its reflectance near 633 nm missed the measured one by 4 percentage points in the median, but by 19 to 28 in copper, TiN and AuAl₂, and in an earlier test by 38 in VN."}, "notes": ["The spectrum is that of independent particles, without local fields or spin–orbit coupling. The free electrons' damping isn't calculated, but taken as 0.1 eV. The transitions between bands are smeared by 0.1 eV, and their lifetimes, which would smooth peaks and dips, are left out.", "A reflectance is a flat surface's at normal incidence, and the colour is that of its mirror reflection in daylight. They and ε are means over polarisations. The film is free-standing and has that mean ε, and the sunlight is AM1.5G. The sphere is far smaller than the wavelength, and a value for a range is a mean over photon energy.", "The lowest plasmon is taken as the first energy at which ε₁ rises through zero with an ε₂ under 2, or under 5 if that zero is sharp. The strongest peak of energy loss can lie far higher. Over 8 eV ε₁ often grazes zero, so the plasmon can be many eV wide, and another zero could have counted. Its energy hasn't been tested against measurement."], "values": {"unscreened_plasma_energy_of_free_electrons_eV": 3.91, "least_unscreened_plasma_energy_over_polarisations_eV": 3.57, "polarisation_of_plasmon_and_onset": "across c", "lowest_plasmon_eV": 12.29, "interband_onset_eV": null, "reflectance_percent": {"450 nm": 19, "550 nm": 25, "633 nm": 30, "650 nm": 31}, "permittivity_at_633_nm": {"ε1": 0.75, "ε2": 5.7}, "interband_ε2": {"0.5 eV": 14, "0.75 eV": 8.1, "1 eV": 4.8, "1.25 eV": 5.4, "1.5 eV": 5.3, "2 eV": 5.4, "3 eV": 4.1, "5 eV": 5.2}, "colour_CIELAB": {"L*": 57, "a*": 4, "b*": 9, "C*": 10}, "sunlight_absorbed_by_an_opaque_piece_percent": 59, "daylight_through_a_10_nm_film_percent": 62, "width_of_hyperbolic_range_eV": 0.0, "absorption_of_a_small_sphere_in_water_um2_per_um3": {"400 to 700 nm": 22, "700 to 1350 nm": 18}, "mean_interband_ε2_from_800_to_2500_nm": 6.8}, "structure": {"cell": {"a": 6.191, "c": 12.416}, "sites": [["Ac", "4c", 0, 0.5, 0], ["Ac", "4e", 0, 0, 0.2493], ["Si", "2a", 0, 0, 0], ["S", "2b", 0, 0, 0.5], ["S", "4d", 0, 0.5, 0.25]], "relaxed_in": "r²SCAN+rVV10", "starting_structure": "a guess, made by putting other elements into another crystal's structure, and relaxing or resizing it with learned potentials"}, "ground_state": {"method": "r²SCAN+rVV10", "program": "dft", "energy_above_hull_meV_per_atom": 0, "magnetic_order": "none"}, "notes_on_the_results": {"notes": ["The free electrons' plasma energy is 3.91 eV (4.1 across c and 3.6 along c). The plasmon is given for light polarised across c, where the crystal conducts best. That polarisation's ε₁ first rises through zero at 1.53 eV, but with an ε₂ of 6.1 that is too damped to count as a plasmon. The lowest zero that is sharp, or has little loss, is the plasmon at 12.29 eV.", "Up to 8 eV, the mean ε₂ of the transitions between bands has local peaks of 6.2 at 1.8 eV and 7.8 at 7.3 eV. For light polarised across c, the ε₂ of the transitions between bands is already over 1 at 0.3 eV, the lowest energy that is looked at, so no onset is given. A clear window, in which it stays under 1 just above the plasmon, is looked for only where the plasmon lies under 5 eV.", "At 633 nm, depending on the polarisation, it reflects 33% across c and 24% along c, a contrast of 9 points.", "Between 0.5 and 5 eV, a small sphere of it in water absorbs with its most prominent peak at 2.28 eV, where its cross-section for each volume is 24 μm² per μm³ and ε is 0.97 + 5.1i for the polarisation that absorbs most. The sphere's plasmon needs ε₁ near −3.5 and a small ε₂.", "From 7.11 eV to 7.37 eV, ε₁ is negative for one polarisation and positive for another, and that is the widest of several such stretches. But to count as hyperbolic it has to be larger in size than ε₂ in both, and no such range is 0.05 eV wide. Within that stretch it comes nearest at 7.29 eV, where ε is 1.1 + 8.6i across c and −0.72 + 6.3i along c."]}, "run_times": {"this_property": ["r²SCAN+rVV10 single point with independent-particle optics (8 atoms, 245 k-points, 113 empty bands, k·p interpolation between the k-points): 47 min on 4 vCPUs (Intel Xeon)."]}}